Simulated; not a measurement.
{"material": "Pb(111) on CaWO₄(001) (scheelite structure)", "family": "metal films on oxides and halides", "design": {"metal": "Pb(111)", "substrate": "CaWO4(001)"}, "interface": "Pb(111) on CaWO₄(001) (scheelite structure)", "metal_structure": "fcc", "model": "A clean film on a clean face, at 0 K. It is strained to a common cell with at least six of its atoms to a layer, and never to a smaller one or a multiple of that, even where the two lattices match, so it usually meets the face at many different sites. The work of adhesion is the work to part them, or twice the metal's surface energy if that is less. The contact angle follows from it by the Young–Dupré equation.", "method": "r²SCAN+rVV10 with PAW, in the DFT code. The learned potential PET-MAD searched for the face's reconstruction and the film's placing, and DFT relaxed the lowest that it found, with the ceramic's lower half held and the film's outer layers rigid. There is no dipole correction. Each material's crystal, the ceramic's surface energy and the metal's were calculated once beforehand, and aren't among this design's timed runs. The crystals are from the DFT code, and a surface energy whose method isn't given above is from the DFT code.", "check_against_measurements": {"summary": "The work of adhesion was compared with published wetting, mostly read at second hand (Harding 1970, Ogino 1973, Li 1992, Gladkikh 2015, and others). Nearly all is of liquid drops, whose works were divided by 0.78, the median ratio of the liquids' measured tensions to the calculated surface energies. On 46 pairs, changes were 0.73 J/m² off, against 0.84 for predicting none, but changes of substrate alone were no better than predicting none, and Fe, Co and Ni on silica came out about 1 J/m² too low. So the least change is supported only for a change of metal. A single contact angle, fitted to all pairs, does better, at 0.60. Pairs that reacted in the laboratory were left out, though some are allowed here, such as Ti on MgO. The angle was not scored, and the height and the barrier are unchecked. Three pairs that were found later, on Y₂O₃ and BaTiO₃, were missed by 0.4 to 0.6 J/m², and leave those figures nearly as they are. Only 16 of the listed crystals were compared, so the rest are unchecked, as are films of Sb, Bi and compounds.", "properties": {"work of adhesion": {"bar": "missed, with an error in a change of 0.73 J/m² where at most 0.45 was allowed, and 73% of signs right where 80% were needed", "least_change_taken_as_resolved": "0.8 J/m²"}}, "failed": {"a work of adhesion's change between two substrates": "an error in a change of 0.68 J/m², against a bar of 0.45 and 0.60 for predicting no change"}}, "known_limit": "The work to part is the strained film's, while the metal's surface energy is the unstrained one. The contact angle, the cap on the work of adhesion and any interface energy therefore mix the two, and may be biased where the strain changes the film's area by over 5%, as it does in this cell. The size of that bias wasn't calculated.", "warnings": ["There is no Hubbard U, and no spin unless the metal is a magnet, so electrons that pass to the oxide's cations are poorly described."], "work_of_adhesion_J_per_m2": 0.31, "work_to_part_J_per_m2": 0.31, "work_to_part_before_sides_relax_J_per_m2": 0.32, "work_to_part_by_PET_MAD_J_per_m2": 0.17, "given_back_as_sides_relax_J_per_m2": {"film": 0.0, "ceramic": 0.01}, "contact_angle_degrees": null, "metal_surface_energy_J_per_m2": 0.47, "ceramic_surface_energy_mean_of_both_faces_J_per_m2": 0.75, "first_layer_above_highest_ceramic_atom_angstrom": 2.89, "first_layer_to_nearest_ceramic_atom": {"Pb–O": {"least_angstrom": 2.95, "mean_angstrom": 3.32, "film_atoms": 12, "film_atoms_near_the_least": 5, "near_means_within_angstrom": 0.35}, "Pb–Ca": {"least_angstrom": 3.88, "mean_angstrom": 4.37, "film_atoms": 12, "film_atoms_near_the_least": 3, "near_means_within_angstrom": 0.35}, "Pb–W": {"least_angstrom": 4.01, "mean_angstrom": 4.46, "film_atoms": 12, "film_atoms_near_the_least": 4, "near_means_within_angstrom": 0.35}}, "in_the_top_angstrom_of_a_cell_of_the_bare_face": "2 O", "area_angstrom2": 136.1, "film_principal_strains": [0.053, 0.0133], "angle_as_laid_between_film_shortest_in_plane_bond_and_face_shortest_repeat_degrees": 14.0, "k_mesh": [4, 2, 1], "electron_barrier_with_HSE06_edges_eV": 1.07, "ceramic_HSE06_gap_on_its_mesh_eV": 5.7, "barrier_range_over_the_middle_atoms_eV": 0.17, "barrier_definition": "The bulk's HSE06 conduction edge, lined up on the electrostatic potential at the slab's middle atoms, less the slab's r²SCAN+rVV10 Fermi level. The range is the span of those atoms' line-ups. That span is between single sites of a thin, relaxed slab, and isn't the mean's error. In 173 test designs the innermost atoms alone moved the mean by at most about 0.25 eV.", "crystals": ["CaWO₄ is indexed in I41/a, with a = 5.217 Å, c = 11.261 Å, as DFT relaxed it. It started from the Crystallography Open Database's entry 9009627, which PET-MAD relaxed first."], "structure_relaxed_by_PET_MAD": {"cell_angstrom": [[5.217, 5.217, 0.0], [-10.433, 15.65, 0.0], [0.0, 0.0, 32.901]], "elements": ["O", "O", "O", "O", "O", "O", "O", "O", "O", "O", "Ca", "Ca", "Ca", "Ca", "Ca", "W", "W", "W", "W", "W", "O", "O", "O", "O", "O", "O", "O", "O", "O", "O", "O", "O", "O", "O", "O", "O", "O", "O", "O", "O", "Ca", "Ca", "Ca", "Ca", "Ca", "W", "W", "W", "W", "W", "O", "O", "O", "O", "O", "O", "O", "O", "O", "O", "O", "O", "O", "O", "O", "O", "O", "O", "O", "O", "Ca", "Ca", "Ca", "Ca", "Ca", "W", "W", "W", "W", "W", "O", "O", "O", "O", "O", "O", "O", "O", "O", "O", "O", "O", "O", "O", "O", "O", "O", "O", "O", "O", "Ca", "Ca", "Ca", "Ca", "Ca", "W", "W", "W", "W", "W", "O", "O", "O", "O", "O", "O", "O", "O", "O", "O", "Pb", "Pb", "Pb", "Pb", "Pb", "Pb", "Pb", "Pb", "Pb", "Pb", "Pb", "Pb", "Pb", "Pb", "Pb", "Pb", "Pb", "Pb", "Pb", "Pb", "Pb", "Pb", "Pb", "Pb", "Pb", "Pb", "Pb", "Pb", "Pb", "Pb", "Pb", "Pb", "Pb", "Pb", "Pb", "Pb", "Pb", "Pb", "Pb", "Pb", "Pb", "Pb", "Pb", "Pb", "Pb", "Pb", "Pb", "Pb"], "positions_angstrom": [[-1.148, 11.318, 5.5], [-6.364, 11.318, 5.5], [-6.364, 16.534, 5.5], [4.069, 6.101, 5.5], [-1.148, 6.101, 5.5], [-4.063, 14.774, 5.501], [-9.28, 14.774, 5.501], [1.153, 4.341, 5.501], [1.153, 9.557, 5.501], [-4.063, 9.557, 5.501], [-2.606, 13.045, 6.505], [-7.823, 13.045, 6.505], [2.61, 2.612, 6.505], [2.61, 7.829, 6.505], [-2.606, 7.829, 6.505], [-5.214, 10.437, 6.503], [-5.214, 15.654, 6.503], [0.002, 0.004, 6.503], [0.002, 5.221, 6.503], [0.002, 10.437, 6.503], [-0.913, 14.364, 7.402], [-6.129, 14.364, 7.402], [-6.129, 19.58, 7.402], [-0.913, 3.931, 7.402], [-0.913, 9.147, 7.402], [-4.301, 11.728, 7.402], [-4.301, 16.945, 7.402], [0.915, 1.295, 7.402], [0.915, 6.512, 7.402], [-4.301, 6.512, 7.402], [-1.743, 11.683, 8.287], [-6.96, 11.683, 8.287], [-6.96, 16.899, 8.287], [3.473, 6.466, 8.287], [-1.743, 6.466, 8.287], [-3.472, 14.408, 8.285], [-8.688, 14.408, 8.285], [1.745, 3.975, 8.285], [1.745, 9.191, 8.285], [-3.472, 9.191, 8.285], [-5.215, 13.044, 9.237], [-5.215, 18.26, 9.237], [0.001, 2.611, 9.237], [0.001, 7.827, 9.237], [-5.215, 7.827, 9.237], [-2.607, 10.436, 9.245], [-2.607, 15.652, 9.245], [-7.823, 15.652, 9.245], [2.61, 5.219, 9.245], [-2.607, 5.219, 9.245], [-1.349, 14.836, 10.221], [-6.566, 14.836, 10.221], [3.867, 4.403, 10.221], [-1.349, 4.403, 10.221], [-1.349, 9.62, 10.221], [-3.867, 11.247, 10.221], [-3.867, 16.463, 10.221], [-9.084, 16.463, 10.221], [1.349, 6.03, 10.221], [-3.867, 6.03, 10.221], [-3.874, 13.852, 11.166], [-9.088, 13.853, 11.166], [1.343, 3.42, 11.169], [1.347, 8.638, 11.161], [-3.87, 8.638, 11.162], [-1.348, 12.228, 11.163], [-6.565, 12.228, 11.164], [-6.56, 17.446, 11.17], [3.87, 7.012, 11.166], [-1.344, 7.013, 11.165], [-5.214, 10.43, 12.085], [-5.214, 15.648, 12.086], [-0.0, -0.0, 12.086], [-0.002, 5.216, 12.086], [-0.0, 10.434, 12.085], [-2.609, 13.041, 12.118], [-7.825, 13.041, 12.12], [2.609, 2.609, 12.121], [2.608, 7.828, 12.119], [-2.607, 7.826, 12.118], [-3.462, 11.797, 13.095], [-3.461, 17.012, 13.094], [-8.671, 17.009, 13.096], [1.757, 6.577, 13.09], [-3.456, 6.575, 13.086], [-1.76, 14.294, 13.084], [-6.972, 14.291, 13.09], [3.458, 3.857, 13.094], [-1.753, 3.856, 13.091], [-1.753, 9.071, 13.093], [-4.338, 14.352, 14.035], [-9.552, 14.347, 14.034], [0.878, 3.913, 14.047], [0.888, 9.131, 14.016], [-4.333, 9.129, 14.026], [-0.88, 11.738, 14.024], [-6.099, 11.734, 14.023], [-6.089, 16.95, 14.05], [4.34, 6.518, 14.033], [-0.876, 6.513, 14.03], [-2.605, 10.429, 14.848], [-2.601, 15.64, 14.845], [-7.82, 15.641, 14.849], [2.605, 5.221, 14.847], [-2.612, 5.219, 14.845], [-5.22, 13.039, 14.91], [-5.211, 18.26, 14.926], [0.001, 2.602, 14.926], [0.01, 7.822, 14.903], [-5.215, 7.824, 14.915], [-4.05, 12.181, 15.928], [-4.028, 17.414, 15.935], [1.181, 1.732, 15.93], [1.189, 6.972, 15.914], [-4.039, 6.96, 15.918], [-1.175, 13.905, 15.917], [-6.397, 13.892, 15.922], [-6.39, 19.131, 15.932], [-1.181, 3.451, 15.932], [-1.154, 8.684, 15.926], [-7.225, 23.042, 18.869], [-6.375, 19.545, 18.854], [-15.958, 31.749, 18.918], [-12.48, 30.85, 18.944], [-11.615, 27.354, 18.931], [-10.724, 23.914, 18.904], [-4.619, 25.621, 18.911], [-3.79, 22.184, 18.861], [-13.344, 34.325, 18.857], [-9.846, 33.446, 18.916], [-8.967, 29.995, 18.922], [-8.108, 26.502, 18.955], [-6.605, 24.992, 21.563], [-5.773, 21.538, 21.583], [-15.332, 33.727, 21.559], [-11.886, 32.864, 21.583], [-10.986, 29.369, 21.544], [-10.113, 25.888, 21.577], [-9.22, 22.389, 21.555], [-3.146, 24.143, 21.585], [-12.736, 36.308, 21.557], [-14.492, 30.254, 21.59], [-8.39, 31.978, 21.577], [-7.501, 28.5, 21.569], [-5.972, 26.965, 24.541], [-5.103, 23.487, 24.541], [-4.234, 20.01, 24.541], [-11.189, 34.79, 24.541], [-10.319, 31.312, 24.541], [-9.45, 27.834, 24.541], [-8.581, 24.357, 24.541], [-7.711, 20.879, 24.541], [-6.842, 17.401, 24.541], [-13.797, 32.182, 24.541], [-12.928, 28.704, 24.541], [-12.058, 25.226, 24.541], [-7.132, 22.908, 27.401], [-6.262, 19.43, 27.401], [-15.826, 31.602, 27.401], [-12.348, 30.732, 27.401], [-11.479, 27.255, 27.401], [-10.609, 23.777, 27.401], [-4.523, 25.516, 27.401], [-3.654, 22.038, 27.401], [-13.218, 34.21, 27.401], [-9.74, 33.341, 27.401], [-8.87, 29.863, 27.401], [-8.001, 26.385, 27.401]]}, "structure_relaxed_by_DFT": {"cell_angstrom": [[5.217, 5.217, 0.0], [-10.433, 15.65, 0.0], [0.0, 0.0, 32.901]], "elements": ["O", "O", "O", "O", "O", "O", "O", "O", "O", "O", "Ca", "Ca", "Ca", "Ca", "Ca", "W", "W", "W", "W", "W", "O", "O", "O", "O", "O", "O", "O", "O", "O", "O", "O", "O", "O", "O", "O", "O", "O", "O", "O", "O", "Ca", "Ca", "Ca", "Ca", "Ca", "W", "W", "W", "W", "W", "O", "O", "O", "O", "O", "O", "O", "O", "O", "O", "O", "O", "O", "O", "O", "O", "O", "O", "O", "O", "Ca", "Ca", "Ca", "Ca", "Ca", "W", "W", "W", "W", "W", "O", "O", "O", "O", "O", "O", "O", "O", "O", "O", "O", "O", "O", "O", "O", "O", "O", "O", "O", "O", "Ca", "Ca", "Ca", "Ca", "Ca", "W", "W", "W", "W", "W", "O", "O", "O", "O", "O", "O", "O", "O", "O", "O", "Pb", "Pb", "Pb", "Pb", "Pb", "Pb", "Pb", "Pb", "Pb", "Pb", "Pb", "Pb", "Pb", "Pb", "Pb", "Pb", "Pb", "Pb", "Pb", "Pb", "Pb", "Pb", "Pb", "Pb", "Pb", "Pb", "Pb", "Pb", "Pb", "Pb", "Pb", "Pb", "Pb", "Pb", "Pb", "Pb", "Pb", "Pb", "Pb", "Pb", "Pb", "Pb", "Pb", "Pb", "Pb", "Pb", "Pb", "Pb"], "positions_angstrom": [[-1.148, 11.318, 5.5], [-6.364, 11.318, 5.5], [-6.364, 16.534, 5.5], [4.069, 6.101, 5.5], [-1.148, 6.101, 5.5], [-4.063, 14.774, 5.501], [-9.28, 14.774, 5.501], [1.153, 4.341, 5.501], [1.153, 9.557, 5.501], [-4.063, 9.557, 5.501], [-2.606, 13.045, 6.505], [-7.823, 13.045, 6.505], [2.61, 2.612, 6.505], [2.61, 7.829, 6.505], [-2.606, 7.829, 6.505], [-5.214, 10.437, 6.503], [-5.214, 15.654, 6.503], [0.002, 0.004, 6.503], [0.002, 5.221, 6.503], [0.002, 10.437, 6.503], [-0.913, 14.364, 7.402], [-6.129, 14.364, 7.402], [-6.129, 19.58, 7.402], [-0.913, 3.931, 7.402], [-0.913, 9.147, 7.402], [-4.301, 11.728, 7.402], [-4.301, 16.945, 7.402], [0.915, 1.295, 7.402], [0.915, 6.512, 7.402], [-4.301, 6.512, 7.402], [-1.743, 11.683, 8.287], [-6.96, 11.683, 8.287], [-6.96, 16.899, 8.287], [3.473, 6.466, 8.287], [-1.743, 6.466, 8.287], [-3.472, 14.408, 8.285], [-8.688, 14.408, 8.285], [1.745, 3.975, 8.285], [1.745, 9.191, 8.285], [-3.472, 9.191, 8.285], [-5.215, 13.044, 9.237], [-5.215, 18.26, 9.237], [0.001, 2.611, 9.237], [0.001, 7.827, 9.237], [-5.215, 7.827, 9.237], [-2.607, 10.436, 9.245], [-2.607, 15.652, 9.245], [-7.823, 15.652, 9.245], [2.61, 5.219, 9.245], [-2.607, 5.219, 9.245], [-1.349, 14.836, 10.221], [-6.566, 14.836, 10.221], [3.867, 4.403, 10.221], [-1.349, 4.403, 10.221], [-1.349, 9.62, 10.221], [-3.867, 11.247, 10.221], [-3.867, 16.463, 10.221], [-9.084, 16.463, 10.221], [1.349, 6.03, 10.221], [-3.867, 6.03, 10.221], [-3.842, 13.86, 11.103], [-9.054, 13.861, 11.103], [1.377, 3.429, 11.099], [1.38, 8.648, 11.101], [-3.84, 8.645, 11.106], [-1.377, 12.221, 11.105], [-6.596, 12.218, 11.101], [-6.594, 17.437, 11.1], [3.837, 7.004, 11.103], [-1.376, 7.005, 11.102], [-5.216, 10.429, 12.074], [-5.216, 15.649, 12.068], [-0.0, -0.001, 12.069], [-0.001, 5.215, 12.068], [0.0, 10.436, 12.074], [-2.61, 13.041, 12.101], [-7.825, 13.038, 12.101], [2.607, 2.607, 12.097], [2.608, 7.827, 12.101], [-2.607, 7.824, 12.102], [-3.499, 11.801, 13.052], [-3.504, 17.018, 13.049], [-8.714, 17.014, 13.044], [1.716, 6.584, 13.048], [-3.491, 6.58, 13.049], [-1.726, 14.285, 13.048], [-6.933, 14.279, 13.049], [3.499, 3.847, 13.046], [-1.712, 3.845, 13.05], [-1.716, 9.064, 13.052], [-4.294, 14.341, 13.896], [-9.502, 14.336, 13.891], [0.932, 3.898, 13.887], [0.941, 9.116, 13.882], [-4.287, 9.115, 13.902], [-0.927, 11.748, 13.901], [-6.156, 11.747, 13.886], [-6.147, 16.961, 13.891], [4.286, 6.526, 13.894], [-0.924, 6.522, 13.893], [-2.606, 10.431, 14.851], [-2.611, 15.645, 14.846], [-7.822, 15.645, 14.838], [2.604, 5.217, 14.838], [-2.605, 5.218, 14.847], [-5.23, 13.045, 14.763], [-5.218, 18.258, 14.765], [0.003, 2.605, 14.766], [0.014, 7.818, 14.76], [-5.215, 7.823, 14.786], [-4.094, 12.173, 15.793], [-4.082, 17.394, 15.796], [1.15, 1.73, 15.786], [1.152, 6.957, 15.793], [-4.074, 6.951, 15.808], [-1.144, 13.911, 15.802], [-6.367, 13.907, 15.798], [-6.364, 19.133, 15.786], [-1.131, 3.471, 15.799], [-1.12, 8.69, 15.791], [-7.232, 23.019, 18.672], [-6.342, 19.619, 18.695], [-15.947, 31.786, 18.699], [-12.583, 30.85, 18.73], [-11.739, 27.349, 18.692], [-10.826, 23.896, 18.73], [-4.629, 25.677, 18.695], [-3.832, 22.142, 18.707], [-13.429, 34.353, 18.693], [-9.792, 33.524, 18.72], [-8.935, 30.101, 18.69], [-7.989, 26.502, 18.705], [-6.622, 24.978, 21.326], [-5.792, 21.552, 21.4], [-15.363, 33.722, 21.375], [-11.85, 32.861, 21.354], [-10.97, 29.388, 21.277], [-10.085, 25.92, 21.312], [-9.221, 22.415, 21.35], [-3.161, 24.165, 21.365], [-12.705, 36.306, 21.349], [-14.503, 30.253, 21.39], [-8.38, 31.961, 21.375], [-7.549, 28.475, 21.354], [-5.963, 26.953, 24.199], [-5.094, 23.475, 24.199], [-4.225, 19.997, 24.199], [-11.18, 34.778, 24.199], [-10.31, 31.3, 24.199], [-9.441, 27.822, 24.199], [-8.572, 24.344, 24.199], [-7.702, 20.867, 24.199], [-6.833, 17.389, 24.199], [-13.788, 32.169, 24.199], [-12.919, 28.692, 24.199], [-12.049, 25.214, 24.199], [-7.123, 22.896, 27.059], [-6.253, 19.418, 27.059], [-15.817, 31.59, 27.059], [-12.339, 30.72, 27.059], [-11.47, 27.243, 27.059], [-10.6, 23.765, 27.059], [-4.514, 25.504, 27.059], [-3.645, 22.026, 27.059], [-13.209, 34.198, 27.059], [-9.731, 33.329, 27.059], [-8.862, 29.851, 27.059], [-7.992, 26.373, 27.059]]}, "notes_on_the_results": {"why_null": "Values of contact_angle_degrees that aren't known to be sound are left out."}, "run_times": ["search of a film's placings with PET-MAD (168 atoms): 92 s on 16 vCPUs (Intel Xeon).", "r²SCAN+rVV10 relaxation of a slab, 5 runs (48 to 168 atoms): 49 to 633 s each on 16 vCPUs (AMD EPYC, Intel Xeon).", "r²SCAN+rVV10 relaxation of a joined cell (168 atoms): 353 s on 32 vCPUs (AMD EPYC).", "r²SCAN+rVV10 relaxation of a bare slab, 2 runs (120 atoms): 132 to 315 s each on 16 vCPUs (AMD EPYC, Intel Xeon).", "r²SCAN+rVV10 relaxation of a bare film in the DFT code, 2 runs (48 atoms): 119 to 245 s each on 16 vCPUs (AMD EPYC, Intel Xeon).", "r²SCAN+rVV10 single point of a crystal (12 atoms): 5 s on 16 vCPUs (AMD EPYC).", "HSE06 single point of a crystal (12 atoms): 41 s on 16 vCPUs (Intel Xeon).", "r²SCAN+rVV10 single point of a joined cell (168 atoms): 98 s on 32 vCPUs (AMD EPYC)."]}